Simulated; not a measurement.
{"formula": "RbNiF3", "space_group": "Pm-3m", "property": "Bader charges", "method": {"name": "r²SCAN+U (U = 2.4 eV on Ni), with Bader's analysis of the density", "program": "our DFT code", "known_error": "In our tests on over 100 crystals, our DFT code's and VASP's mean charges of an element differed by 0.01 e in the median, and by about 0.3 e at most, in perchlorates, where our DFT code's match a calculation with all the electrons."}, "notes": ["A Bader charge is not an oxidation state: in a salt it's usually smaller, and in an alloy it also counts how the atoms share the space.", "Our own script averages the atoms' charges, and gives any maximum of the density on a bond between two like atoms of a non-metal or metalloid to those atoms.", "The remaining notes are on the crystal's structure and ground state.", "In our tests on five chlorides and bromides, the gap in r²SCAN with a U was up to 1.5 eV too narrow. We have tested no fluoride, whose gap may be several eV too narrow.", "r²SCAN+U can choose the wrong magnetic order, or give one to a crystal that really has none."], "values": {"mean_charges_e": {"Rb": 0.9, "Ni": 1.5, "F": -0.8}, "mean_basin_volumes_Å3": {"Rb": 21.0, "Ni": 8.8, "F": 12.7}}, "structure": {"cell": {"a": 4.078}, "sites": [["Rb", "1a", 0, 0, 0], ["Ni", "1b", 0.5, 0.5, 0.5], ["F", "3c", 0, 0.5, 0.5]], "relaxed_in": "r²SCAN+U (U = 2.4 eV on Ni)", "starting_structure": "a calculated one from the Materials Cloud three-dimensional crystals database, as copied in the data set Massive Atomic Diversity"}, "ground_state": {"method": "r²SCAN+U", "program": "our DFT code", "energy_above_hull_meV_per_atom": 0, "magnetic_order": "antiferromagnetic"}, "run_times": {"this_property": ["Our DFT code, r²SCAN+U single point with Bader charges (10 atoms, 7×7×7 k-mesh, spin-polarised): 18 s on 4 vCPUs (AMD EPYC)."]}}